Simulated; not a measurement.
{"formula": "Mg2ZrPd9", "space_group": "P4/mmm", "property": "orbital make-up of the electronic states", "method": {"name": "r²SCAN, with Löwdin's projections of the states", "program": "our DFT code", "known_error": "In our tests on 61 crystals, our DFT code and VASP agreed within 0.05 eV on a centre and 1 point on a share nine times in ten, but another choice of orbitals often changes a share by 10 to 60% of itself, and typically moves a centre by 0.1 eV, or by 0.3 for an early metal's d and 0.7 for a metal's p."}, "notes": ["Our DFT code projects the states on free atoms' orbitals, made orthogonal by Löwdin's method, and our own script averages over energy, so counts and shares are approximate.", "A shell's centre is the mean energy of the middle 80% of its filled states, over all its element's atoms, and its marks are the means around their 10% and 90% points. Its count includes its share of the bonds, so a formally empty shell has one too.", "Energies are from the Fermi level, and states are counted down to −12 eV, or −17 for Zr 4d. A shell may have gaps between its marks, so its centre is a mean and needn't be a level. Weight in a distant band can pull a mark far out, and the centre too.", "Densities of states are of both spins, and are converged to about 5%, except beside narrow peaks and in dips. Those at the Fermi level are averaged over about 0.1 eV, so beside a steep edge they take in its tail.", "The rest of the states lies in shells that aren't named, such as most elements' outer s, or in no orbital, as between the atoms. Most metals' empty p shells aren't projected on, so their neighbours' counts and shares take in part of that weight."], "values": {"filled_shells": {"Zr 4d": {"electrons_per_atom": 2.8, "centre_eV": -3.05, "lower_mark_eV": -4.9, "upper_mark_eV": -0.6}, "Pd 4d": {"electrons_per_atom": 9.4, "centre_eV": -2.65, "lower_mark_eV": -4.4, "upper_mark_eV": -0.8}}, "states_at_the_fermi_level_per_eV_per_atom": 0.82, "mean_states_per_eV_per_atom_in_ranges_from_the_fermi_level": {"−1.5 to 0 eV": 1.22, "−0.3 to 0 eV": 1.12, "0 to 0.3 eV": 0.49, "0 to 1.5 eV": 0.22}, "shares_at_the_fermi_level_percent": {"Pd 4d": 74, "Zr 4d": 6, "the rest": 20}, "states_at_the_fermi_level_per_eV_per_atom_of_its_element": {"Zr 4d": 0.61, "Pd 4d": 0.81}}, "structure": {"cell": {"a": 3.964, "c": 11.834}, "sites": [["Mg", "2g", 0, 0, 0.3376], ["Zr", "1a", 0, 0, 0], ["Pd", "1c", 0.5, 0.5, 0], ["Pd", "2e", 0, 0.5, 0.5], ["Pd", "2h", 0.5, 0.5, 0.3329], ["Pd", "4i", 0, 0.5, 0.1678]], "relaxed_in": "r²SCAN", "starting_structure": "a calculated one from the Alexandria database"}, "ground_state": {"method": "r²SCAN", "program": "our DFT code", "energy_above_hull_meV_per_atom": 13, "magnetic_order": "none"}, "notes_on_the_results": {"notes": ["Within 1.5 eV of the Fermi level the density of states, per eV and atom and averaged over about 0.1 eV, is highest (2.22) at the lower end of that range. Within 1.5 eV of the Fermi level it is lowest (0.084) at +1.25 eV."]}, "run_times": {"this_property": ["Our DFT code, r²SCAN single point with density of states (12 atoms, 243 k-points, 1,734-point k-mesh for the density of states): 24 s on 16 vCPUs (AMD EPYC)."]}}